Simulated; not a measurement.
{"formula": "Ag2Al2TeSe3", "space_group": "C2", "property": "self-trapping of a carrier as a small polaron", "of": {"carrier": "hole"}, "method": {"name": "r²SCAN+rVV10 supercell at one k-point, searched from several distortions in PBEsol, with the carrier's self-interaction avoided by taking its energy from an orbital of the distorted, neutral cell and its forces from a run with a twentieth of it", "program": "VASP 6.6.1, with our DFT code for the permittivities", "known_error": "In 34 cases in oxides and halides, of which only three were free holes, it agreed with measurement on whether a carrier traps itself."}, "notes": ["A starting distortion around a single atom was calculated for Se, Ag and Te, and for no other element.", "Only a few of the crystal's bonds and sites were distorted, so a trap elsewhere isn't ruled out.", "The values leave out spin–orbit coupling.", "The remaining notes are on the crystal's structure and ground state.", "r²SCAN+rVV10 puts Cu's and Ag's filled d levels too high, so such a compound's gap is typically 0.6 to 1.1 eV too narrow, and can close."], "values": {"trapping_energy_eV": 0.0}, "structure": {"cell": {"a": 12.573, "b": 6.013, "c": 6.137, "beta": 117.71}, "sites": [["Ag", "4c", 0.133, 0, 0.873], ["Al", "4c", 0.129, 0.5251, 0.3892], ["Te", "2a", 0, 0.2886, 0], ["Se", "2b", 0, 0.7369, 0.5], ["Se", "4c", 0.2495, 0.2697, 0.7107]], "relaxed_in": "r²SCAN+rVV10", "starting_structure": "a calculated one from the Open Quantum Materials Database"}, "ground_state": {"method": "r²SCAN+rVV10", "program": "our DFT code", "energy_above_hull_meV_per_atom": 29, "magnetic_order": "none"}, "notes_on_the_results": {"notes": ["The supercell has 48 atoms, and its images lie 11.1 Å apart. In that cell, at one mean-value k-point, away from Γ, VASP relaxed six starting distortions with PBEsol, in which none bound the hole, and then the likeliest of them with r²SCAN+rVV10. In r²SCAN+rVV10, at that k-point, the undistorted cell's highest filled orbital is 43% on Se, 41% on Ag and 16% on Te, counting only what lies within spheres about the atoms.", "No self-trapped hole was found. From the likeliest starting structure it spread too far to count as localised in both functionals, even when the forces that it exerts on the atoms were artificially increased. So the trapping energy is given as 0. A large polaron, wider than the cell, isn't ruled out."]}, "run_times": {"this_property": ["Our DFT code, r²SCAN single point, 2 runs (8 atoms): 8 s (50 k-points) and 30 s (200 k-points) on 4 vCPUs.", "Our DFT code, r²SCAN single point with band energies, 2 runs (8 atoms, 50 k-points): 9 s (bands at 5 k-points) and 18 s (bands at 106 k-points) on 4 vCPUs (AMD EPYC).", "Our DFT code, r²SCAN DFPT Γ-point phonons, permittivity and Born charges with their ground state (8 atoms, 75 k-points, 7×7×7 k-mesh for the density and further k-points of its own for the field's response): 78 s on 16 vCPUs (AMD EPYC).", "pydefect, finite-size charge corrections, 2 runs: 4 s each on 4 vCPUs (AMD EPYC)."]}}